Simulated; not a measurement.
{"formula": "ScCuGa2", "space_group": "Cmcm", "property": "electron–phonon coupling and superconductivity", "method": {"name": "Harmonic phonons and their coupling to the electrons by linear response in r²SCAN, without spin–orbit coupling, and then the isotropic Eliashberg equations, with an assumed μ* of 0.13, the conventional value (arXiv:cond-mat/9604124), which we take at the phonons' root mean square energy", "program": "dft", "known_error": "In our tests on 39 superconductors it gave 0.3 to 5.5 times the measured transition temperature, and typically 1.3 times, on 20 its λ was typically 1.5 times the value inferred from experiment, and a few metals that hardly superconduct, or don't, got transitions of up to 12 K."}, "notes": ["The mesh of phonons stands for a supercell 12 Å wide. The electrons' smearing of 0.4 eV, with which the phonons were calculated, can hide a weak charge-density wave. For the sums over the Fermi surface, the phonons and their coupling were interpolated onto a much denser mesh.", "With an eighth of the points on the mesh for the Fermi surface, λ comes out within 1%. The full mesh's density of states is within 3% of the converged one. The phonons' own mesh wasn't refined. At q = (0, 0, 0.5), q = (0, 1, 0.5) and q = (0.5, 0.5, 0) in the reciprocal axes of the cell that is given, where a distortion would double the primitive cell, the phonons are merely interpolated, so an instability there could be missed.", "A transition temperature of zero means that none was found down to 0.1 K."], "values": {"electron_phonon_coupling_lambda": 0.33, "lambda_by_the_element_that_moves": {"Sc": 0.07, "Cu": 0.08, "Ga": 0.17}, "three_lowest_branches_share_of_lambda_percent": 28, "most_strongly_coupled_share_of_the_zone_that_gives_half_of_lambda_percent": 45, "superconducting_temperature_K": 0.0, "superconducting_temperature_at_other_mu_star_K": {"0.10": 0.16, "0.16": 0}, "superconducting_temperature_anisotropic_K": 0.0, "sommerfeld_coefficient_with_phonon_enhancement_mJ_per_K2_per_mol_of_formula_units": 4.7, "states_of_both_spins_at_fermi_level_per_eV_per_atom": 0.37, "plasma_energy_eV": 4.2, "root_mean_square_fermi_speed_1e6_m_per_s": 0.53, "coupling_weighted_logarithmic_mean_phonon_energy_meV": 16, "coupling_weighted_root_mean_square_phonon_energy_meV": 19, "lambda_times_mean_square_phonon_energy_meV2": 120, "phonon_energy_below_which_half_of_lambda_lies_meV": 17, "highest_phonon_energy_meV": 33}, "structure": {"cell": {"a": 4.104, "b": 9.7, "c": 6.376}, "sites": [["Sc", "4c", 0, 0.0823, 0.25], ["Cu", "4c", 0, 0.7948, 0.25], ["Ga", "8f", 0, 0.3716, 0.0497]], "relaxed_in": "r²SCAN", "starting_structure": "a calculated one from the Alexandria database"}, "ground_state": {"method": "r²SCAN", "program": "dft", "energy_above_hull_meV_per_atom": 0, "magnetic_order": "none"}, "run_times": {"this_property": ["r²SCAN single point, 2 runs (8 atoms): 8 s (72 k-points) and 14 s (750 k-points) on 4 vCPUs (Intel Xeon).", "r²SCAN relaxation (8 atoms, 288 k-points, 4 steps): 5 s on 16 vCPUs (Intel Xeon).", "r²SCAN DFPT electron–phonon coupling with its ground state, Boltzmann resistivity and Eliashberg equations (8 atoms, 324 k-points, 12-point q-mesh, 6,144-point fine k- and q-mesh): 29 min on 60 vCPUs (Intel Xeon).", "Together these used 29 vCPU-hours."]}}